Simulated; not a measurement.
{"formula": "Y2CuSb4", "space_group": "P-4m2", "property": "Mössbauer parameters", "of": {"nucleus": "121Sb"}, "method": {"name": "r²SCAN+rVV10", "program": "dft", "known_error": "In our tests its isomer shifts missed 16 measured ones by 0.5 mm/s on average, and its quadrupole couplings missed 83 measured ones of various elements, three of them Sb's, by 10% in the median."}, "notes": ["The parameters are for atoms at rest. Velocities are for the γ ray of 37.13 keV. The coupling is eQVzz, for the ground level's tabulated quadrupole moment Q of −543 mb (Stone, IAEA, INDC(NDS)-0833, 2021). A site's number counts its element's sites in the structure's order.", "The isomer shift is against InSb, from the density at the nucleus by a straight line that is fitted to the measured shifts of 16 sites. In our tests that line put InSb itself at +0.47 mm/s, and not at zero. How well it ranks similar crystals hasn't been tested.", "Spin–orbit coupling is left out, which can move the gradients at and beside Sb. In our tests it moved some heavy elements' by next to nothing, and Bi's in Bi₂Se₃ by over half."], "structure": {"cell": {"a": 4.305, "c": 9.433}, "sites": [["Y", "2g", 0, 0.5, 0.2367], ["Cu", "1a", 0, 0, 0], ["Sb", "1c", 0.5, 0.5, 0.5], ["Sb", "1d", 0, 0, 0.5], ["Sb", "2g", 0, 0.5, 0.8591]], "relaxed_in": "r²SCAN+rVV10", "starting_structure": "a calculated one from the Alexandria database"}, "values": {"sites": {"Sb1": {"isomer_shift_mm_per_s": -1.19, "quadrupole_coupling_mm_per_s": 15.53, "Vzz_1e21_V_per_m2": -35.4, "asymmetry": 0, "Vzz_axis": "along c"}, "Sb2": {"isomer_shift_mm_per_s": -1.27, "quadrupole_coupling_mm_per_s": 15.23, "Vzz_1e21_V_per_m2": -34.7, "asymmetry": 0, "Vzz_axis": "along c"}, "Sb3": {"isomer_shift_mm_per_s": 0.98, "quadrupole_coupling_mm_per_s": -6.2, "Vzz_1e21_V_per_m2": 14.1, "asymmetry": 0.67, "Vzz_axis": "along c"}}, "mean_isomer_shift_mm_per_s": -0.12}, "ground_state": {"method": "r²SCAN+rVV10", "program": "dft", "energy_above_hull_meV_per_atom": 7, "magnetic_order": "none"}, "notes_on_the_results": {"notes": ["By Löwdin's projections, Sb1's valence shell holds 1.67 s and 3.41 p electrons, of which the p orbital along the axis of Vzz holds 1.39 electrons, and the two across it 1.01 each on average; Sb2's valence shell holds 1.67 s and 3.40 p electrons, of which the p orbital along the axis of Vzz holds 1.38 electrons, and the two across it 1.01 each on average; Sb3's valence shell holds 1.59 s and 3.84 p electrons, of which the p orbital along the axis of Vzz holds 1.21 electrons, and the two across it 1.32 each on average. These counts move charge from anions to cations, so they compare only between sites with like neighbours, and to about 0.03 electron. In our tests such counts followed large changes of a gradient, but not always those of about 10%. In a few test crystals an s electron was worth about −19 mm/s of shift, and a p electron +1."]}, "run_times": {"this_property": ["r²SCAN+rVV10 single point with electric field gradients, 2 runs (7 atoms): 13 s (1,152 k-points) and 22 s (2,352 k-points) on 16 vCPUs (AMD EPYC).", "r²SCAN+rVV10 single point (7 atoms, 512 k-points): 34 s on 4 vCPUs (AMD EPYC).", "Together these used 12 vCPU-minutes."]}}